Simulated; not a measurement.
{"formula": "CsFeCl4", "space_group": "Pnma", "property": "electronic permittivity and Born charges", "method": {"name": "HSE06 perturbation theory, with the ions held, on the structure from r²SCAN+U+rVV10 (U = 2.5 eV on Fe), in its magnetic order", "program": "dft", "known_error": "In our tests of HSE06 on 15 magnetic insulators, beside four in which it gave no value or didn't finish, the electronic permittivity was typically 6% from the measured one, and no crystal's mean error was much over 10%, except in two compounds of Eu, whose values were 20 and 51% too high."}, "notes": ["The indices and the reflectance, at normal incidence, hold well below the gap and above the vibrations, and the polarisability is by Clausius and Mossotti's relation. A single permittivity is a mean over directions, and the single index and the reflectance follow from the mean electronic permittivity. The principal indices are listed lowest first, and the birefringence is their spread.", "Tensors have x along a and y in the plane of a and b, and a Born tensor is that of the atom at its site's listed position, with a row for each direction of the field. An element's sites are numbered in the structure's order.", "The structure's stability wasn't tested in HSE06.", "The remaining notes are on the crystal's structure and ground state.", "In our tests on five chlorides and bromides, the gap in r²SCAN with a U was up to 1.5 eV too narrow.", "r²SCAN+U+rVV10 can choose the wrong magnetic order, or give one to a crystal that really has none."], "structure": {"cell": {"a": 11.643, "b": 7.02, "c": 9.254}, "sites": [["Cs", "4c", 0.1796, 0.25, 0.173], ["Fe", "4c", 0.0726, 0.25, 0.6926], ["Cl", "4c", 0.2281, 0.25, 0.5567], ["Cl", "4c", 0.4111, 0.25, 0.9311], ["Cl", "8d", 0.0824, -0.0013, 0.8353]], "relaxed_in": "r²SCAN+U+rVV10 (U = 2.5 eV on Fe)", "starting_structure": "a measured one from the Crystallography Open Database"}, "values": {"electronic_permittivity": 2.76, "refractive_index": 1.66, "principal_refractive_indices": [1.66, 1.663, 1.664], "birefringence": 0.004, "reflectance_below_the_gap": 0.062, "electronic_polarisability_Å3_per_formula_unit": 16.7, "electronic_permittivity_tensor": [[2.77, 0, 0], [0, 2.76, 0], [0, 0, 2.75]], "born_charges_e": [{"site": "Cs", "mean": 1.37, "tensor": [[1.45, 0, -0.1], [0, 1.32, 0], [-0.09, 0, 1.33]]}, {"site": "Fe", "mean": 2.38, "tensor": [[2.37, 0, 0.14], [0, 2.41, 0], [-0.06, 0, 2.35]]}, {"site": "Cl1", "mean": -0.92, "tensor": [[-1.19, 0, 0.48], [0, -0.58, 0], [0.61, 0, -0.99]]}, {"site": "Cl2", "mean": -0.92, "tensor": [[-1.44, 0, 0.62], [0, -0.49, 0], [0.59, 0, -0.83]]}, {"site": "Cl3", "mean": -0.95, "tensor": [[-0.6, 0.02, -0.06], [0, -1.33, 0.57], [0, 0.53, -0.94]]}]}, "ground_state": {"method": "r²SCAN+U+rVV10", "program": "dft", "energy_above_hull_meV_per_atom": 9, "magnetic_order": "antiferromagnetic"}, "run_times": {"this_property": ["HSE06 single point (24 atoms, 8 k-points, spin-polarised): 71 s on 16 vCPUs (AMD EPYC).", "HSE06 DFPT permittivity and Born charges with their ground state (24 atoms, 8 k-points, further k-points of its own for the field's response, spin-polarised): 8.1 min on 32 vCPUs (AMD EPYC).", "Together these used 4.6 vCPU-hours."]}}